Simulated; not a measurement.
{"formula": "GaAlAs2", "space_group": "P-4m2", "property": "a dopant's or impurity's charge states, levels and formation energy", "of": {"defect": "S on As's site"}, "series": ["Guests on As's site in GaAlAs2 (P-4m2)", "S on As's site in different crystals"], "results": {"r²SCAN": {"method": {"name": "r²SCAN supercell at one k-point, searched from several starting structures in PBEsol, corrected for its size, and set against HSE06's band edges, with the energies of the states that are stable or nearly so from a larger supercell of 96 atoms at four k-points", "program": "VASP 6.6.1 for the supercells and the alignment of the band edges, and our DFT code for the host's permittivities, gap in HSE06 and competing phases, with our own scripts for the search, the relaxations and the size correction", "known_error": "As it's run here, 16 levels of single donors were 0.12 eV from measured ones on average, or 39% of their mean depth. It gave no value for 4 more, which may be the harder ones. The tests of the method as it's run here weren't blind: the calculation, and our rules for which values count, were refined after results on those cases had been seen, though nothing was fitted to them. With earlier builds and no larger supercell, a blind test missed our pass mark on 20 donors, whose depths were 0.15 eV from measured ones on average (75% of the mean depth). Formation energies were checked only for 8 interstitial 3d metals in Si, and were 0.43 eV (16%) from measured ones on average, and mostly too low.", "formation_energies": "They are VASP's, all lowered by 0.04 eV, which is our DFT code's difference from it on single points at a charge of +1, each with its own elements. That is because VASP's PAW files here are lighter."}, "values": {"host_band_gap_in_HSE06_eV": 1.85, "stable_charges": [1, 0], "transition_levels": [{"charges": "+1/0", "rests_on": "a hydrogen-like model with r²SCAN's band mass", "above_valence_band_eV": 1.83, "below_conduction_band_eV": 0.02, "kind": "shallow donor"}], "formation_energy_with_fermi_level_at_valence_band_top_eV": {"+1": -0.33, "0": 1.5, "-1": 3.48}, "formation_energy_with_fermi_level_in_mid_gap_eV": 0.59, "growth_for_these_energies": {"favours_the_defect": "most", "chemical_potentials_from_elements_at_0_K_eV": {"S": -1.84, "As": -0.9}, "in_equilibrium_with": ["elemental Ga", "solid GaAs from the Materials Project", "solid AlAs from the Materials Project", "solid Al₂S₃ from the Materials Project"]}}, "bader_charges": {"method": "Bader's partition of r²SCAN's density in our DFT code, on VASP's structures and spins, in units of e. They are usually much smaller than formal charges.", "by_the_cell's_charge": {"+1": {"guest": -1.35, "atom_that_it_replaces": -1.45, "nearest_neighbours": [{"element": "Ga", "count": 2, "mean_charge": 0.86, "in_the_perfect_crystal": 0.79}, {"element": "Al", "count": 2, "mean_charge": 2.14, "in_the_perfect_crystal": 2.11}]}}}, "second_code": {"method": "Our DFT code repeated the stable states in r²SCAN as single points on VASP's structures and spins, with its own PAW files and its own energies of the elements. It then searched each for a lower electronic state, with the spin free and the atoms held. The structures, the band edges, any change in a larger supercell and any hydrogen-like estimate are taken from the first calculation, so those aren't checked.", "formation_energy_from_the_elements_in_mid_gap": {"VASP_eV": -0.31, "dft_eV": -0.35, "difference_as_percent": -13.4}, "search_by_charge": {"+1": "It found no state more than 0.05 eV lower."}}}, "HSE06": {"method": {"name": "HSE06 supercell at one k-point, with the atoms relaxed from where r²SCAN left them after a search in PBEsol, and corrected for its size, with r²SCAN's changes of energy in a larger supercell of 96 atoms at four k-points", "program": "Our DFT code, after the semilocal runs in VASP 6.6.1, with our own scripts for the search, the relaxations and the size correction", "known_error": "As it's run here, 19 levels of single donors were 0.10 eV from measured ones on average, or 32% of their mean depth. It gave no value for 1 more, which may be the harder ones. The tests of the method as it's run here weren't blind: the calculation, and our rules for which values count, were refined after results on those cases had been seen, though nothing was fitted to them. With an earlier build of VASP, no larger supercell and the atoms held, a blind test missed our pass mark on 20 donors, whose depths were 0.13 eV from measured ones on average (59% of the mean depth)."}, "values": {"host_band_gap_eV": 1.85, "stable_charges": [1, 0], "transition_levels": [{"charges": "+1/0", "above_valence_band_eV": 1.8, "below_conduction_band_eV": 0.05, "doubt": "One of its states may have a widely spread carrier, so it is less sure"}]}}, "DD-RSH-CAM": {"method": {"name": "DD-RSH-CAM supercell at one k-point, with the atoms relaxed from where r²SCAN left them after a search in PBEsol, and corrected for its size, with r²SCAN's changes of energy in a larger supercell of 96 atoms at four k-points", "program": "Our DFT code, after the semilocal runs in VASP 6.6.1, with our own scripts for the search, the relaxations and the size correction", "known_error": "As it's run here, 20 levels of single donors were 0.15 eV from measured ones on average, or 50% of their mean depth, and mostly too deep. The tests of the method as it's run here weren't blind: the calculation, and our rules for which values count, were refined after results on those cases had been seen, though nothing was fitted to them. With an earlier build of VASP, no larger supercell and the atoms held, a blind test missed our pass mark on 17 donors, whose depths were 0.19 eV from measured ones on average (79% of the mean depth)."}, "values": {"host_band_gap_eV": 2.01, "stable_charges": [1, 0], "transition_levels": [{"charges": "+1/0", "above_valence_band_eV": 1.83, "below_conduction_band_eV": 0.19, "doubt": "One of its states may have a widely spread carrier, so it is less sure"}]}}}, "agreement": "The functionals r²SCAN, HSE06 and DD-RSH-CAM agree that this defect can turn positive (a donor level), and that it is stable at a charge of +1 and 0. A level counts here however deep it is, and needn't dope the crystal. The one level that can be compared is (+1/0): r²SCAN, HSE06 and DD-RSH-CAM put it 99%, 97% and 91% of the way up their gaps, and differ by 8% of the gap. In r²SCAN it is taken as shallow, with a hydrogen-like model's depth. These results aren't independent: the hybrids start from r²SCAN's structures and spins, or from each other's, and try no other charge, and r²SCAN takes HSE06's band edges.", "formation_energy_from_the_elements_in_mid_gap": {"about": "The guest comes from its element at 0 K, and any atom that it replaces returns to its own, so no compound limits their chemical potentials. The Fermi level is in the middle of HSE06's gap, and each method has its own lowest charge there. The elements have r²SCAN's structures and magnetic orders in each method, but for weak moments and moves worth under 0.05 eV, and any change that r²SCAN found in a larger supercell is added in each. Unless it's noted otherwise, the r²SCAN and rev-vdW-DF2 values are VASP's, shifted by our DFT code's difference from it on single points in r²SCAN. The HSE06 value comes from the same code and supercells as its levels, with no dispersion forces. The rev-vdW-DF2 value comes from single points in VASP on r²SCAN's structures and spins, at each charge within 0.5 eV of the lowest in r²SCAN. HSE06's and rev-vdW-DF2's formation energies haven't been checked against measurements.", "r²SCAN": {"program": "VASP, shifted towards our DFT code", "charge": 1, "energy_eV": -0.35}, "HSE06": {"program": "our DFT code", "charge": 1, "energy_eV": -0.34, "by_charge_with_fermi_level_at_valence_band_top_eV": {"+1": -1.26, "0": 0.54}}, "rev-vdW-DF2": {"program": "VASP, shifted towards our DFT code", "charge": 1, "energy_eV": -0.46}, "agreement": {"on_the_sign": "they agree", "spread_eV": 0.12, "spread_as_percent_of_the_mean_size": 31}}, "explaining_quantities": {"about": "These are for the first supercell, and the charges that came out stable, except those whose energy is only an estimate. Each functional relaxes from the last one's structure, and stops once it's predicted to gain under 8 meV more (16 in r²SCAN, after its first step), so distances may be a few hundredths of an Å off its own minimum, or still the last one's. One k-point can split bonds that should be equal, by as much as 6% for a soft centre in a narrow gap, and so a splitting of that size doesn't show a real distortion. A guest's move off its site may be false too. Orbitals are Kohn–Sham ones at the supercell's one k-point, which misses the band edges, and count from that functional's own valence-band top with no correction for the cell's charge, so they aren't transition levels. The nearest atoms needn't all be bonded.", "host_band_edges_on_r²SCAN's_structure_with_the_mean_potentials_aligned": {"r²SCAN": {"valence_band_top_eV": 0.0, "conduction_band_bottom_eV": 1.45}, "HSE06": {"valence_band_top_eV": -0.2, "conduction_band_bottom_eV": 1.65}}, "host_static_permittivity_in_r²SCAN_principal_values": [11.8, 11.8, 11.8], "r²SCAN": {"moments_and_shares": "within VASP's atomic spheres", "nearest_atoms_of_the_replaced_atom_Å": {"Al": [2.46, 2.45], "Ga": [2.46, 2.46]}, "by_charge": {"+1": {"no_atom_moved_in_this_functional": true, "nearest_atoms_Å": {"Al": [2.4, 2.41], "Ga": [2.52, 2.55]}, "guest_off_its_site_Å": 0.01, "largest_move_of_a_host_atom_Å": 0.08, "the_cell's_moment_μB": 0, "highest_filled_orbital": {"eV": -0.23, "percent_on_the_guest": 1}, "lowest_empty_orbital": {"eV": 1.89, "percent_on_the_guest": 8}}}}, "HSE06": {"moments_and_shares": "Hirshfeld's and Voronoi's, in our DFT code", "nearest_atoms_of_the_replaced_atom_Å": {"Al": [2.46, 2.45], "Ga": [2.46, 2.46]}, "by_charge": {"+1": {"no_atom_moved_in_this_functional": true, "nearest_atoms_Å": {"Al": [2.4, 2.41], "Ga": [2.52, 2.55]}, "guest_off_its_site_Å": 0.01, "largest_move_of_a_host_atom_Å": 0.08, "the_cell's_moment_μB": 0, "highest_filled_orbital": {"eV": -0.26, "percent_on_the_guest": 1}, "lowest_empty_orbital": {"eV": 2.29, "percent_on_the_guest": 7}}, "0": {"no_atom_moved_in_this_functional": true, "nearest_atoms_Å": {"Al": [2.39, 2.4], "Ga": [2.5, 2.53]}, "guest_off_its_site_Å": 0.03, "largest_move_of_a_host_atom_Å": 0.09, "the_cell's_moment_μB": 1, "moment_on_the_guest_μB": 0.08, "highest_filled_orbital": {"eV": 1.94, "percent_on_the_guest": 8}, "lowest_empty_orbital": {"eV": 2.39, "percent_on_the_guest": 5}}}}, "DD-RSH-CAM": {"moments_and_shares": "Hirshfeld's and Voronoi's, in our DFT code", "nearest_atoms_of_the_replaced_atom_Å": {"Al": [2.45, 2.45], "Ga": [2.46, 2.46]}, "by_charge": {"+1": {"no_atom_moved_in_this_functional": true, "nearest_atoms_Å": {"Al": [2.4, 2.41], "Ga": [2.53, 2.55]}, "guest_off_its_site_Å": 0.01, "largest_move_of_a_host_atom_Å": 0.08, "the_cell's_moment_μB": 0, "highest_filled_orbital": {"eV": -0.26, "percent_on_the_guest": 1}, "lowest_empty_orbital": {"eV": 2.38, "percent_on_the_guest": 6}}, "0": {"no_atom_moved_in_this_functional": true, "nearest_atoms_Å": {"Al": [2.39, 2.4], "Ga": [2.5, 2.53]}, "guest_off_its_site_Å": 0.03, "largest_move_of_a_host_atom_Å": 0.09, "the_cell's_moment_μB": 1, "moment_on_the_guest_μB": 0.07, "highest_filled_orbital": {"eV": 1.91, "percent_on_the_guest": 7}, "lowest_empty_orbital": {"eV": 2.46, "percent_on_the_guest": 5}}}}}, "structure": {"host": {"relaxed_in": "r²SCAN", "relaxed_by": "our DFT code", "cell": {"a": 4.014, "c": 5.669}, "sites": [["Ga", "1a", 0, 0, 0], ["Al", "1c", 0.5, 0.5, 0.5], ["As", "2g", 0, 0.5, 0.2507]], "starting_structure": "an ordered model of a disordered alloy, made by putting other elements into a structure from the Materials Project or the Crystallography Open Database and relaxing it with the learned potential PET-OMat"}, "defect_in_r²SCAN": {"supercell_vectors_Å": [[-4.014, -8.028, -5.669], [4.014, -8.028, 5.669], [-8.028, 4.014, 5.669]], "the_16_nearest_atoms_from_the_guest_by_charge_Å": {"+1": [["Al", 1.96, -0.01, 1.39], ["Al", -1.97, 0.0, 1.39], ["Ga", 0.0, 2.06, -1.45], ["Ga", 0.0, -2.08, -1.47], ["As", 1.98, 2.0, 2.8], ["As", 3.97, -0.01, -0.02], ["As", -1.99, -2.0, 2.8], ["As", 1.97, -2.01, 2.8], ["As", -1.99, 2.0, 2.8], ["As", -3.98, 0.01, -0.01], ["As", -2.02, 1.99, -2.84], ["As", 2.01, 1.99, -2.84], ["As", -2.02, -1.98, -2.84], ["As", 2.02, -1.99, -2.85], ["As", 0.0, 4.03, 0.02], ["As", -0.02, -4.03, 0.01]]}}}, "notes": {"on all the methods": ["Charges from +1 to −1 were calculated, in a supercell of 48 atoms whose images lie 10.6 Å apart. There, at one mean-value k-point, away from Γ, VASP relaxed 33 defect structures with PBEsol, and then, with r²SCAN, the best at each charge that the defect held. A relaxation stops, often at its first step in the second functional, once it is predicted to gain under 4 meV more in the first or 8 meV in the second (16 after its first step), and that gain is counted. One that runs out of steps may have up to 50 meV left. The size correction (after Kumagai and Oba) uses a static permittivity of 11.8. Of the structures in PBEsol, 20 began from random distortions, at charges of +1, 0 and −1. Where PBEsol left other forms near the best there, the lowest few were relaxed in r²SCAN too. That stage found no clearly lower state that is counted.", "Only the nearest neighbours are listed, so longer bonds may be left out.", "Every value leaves out spin–orbit coupling, which in r²SCAN narrows the host's gap by 0.10 eV (7%).", "The host was relaxed with its symmetry kept. On a coarser k-mesh that both codes took, VASP's gap with the supercell's PAW files differs from our DFT code's in HSE06 by −0.003 eV (−0.2%), and in DD-RSH-CAM by −0.003 eV (−0.2%).", "DD-RSH-CAM's share of exact exchange comes from the electronic permittivity in r²SCAN, and wasn't made self-consistent. Fitted to the screening in the random-phase approximation on r²SCAN's bands, its inverse range is 1.20 Å⁻¹.", "The search can still miss a lower structure. In 91 settled defects of a random sample, twelve further random starting structures at each charge that they held lowered the least energy at some Fermi level by over 0.1 eV in 11, in r²SCAN's first supercell. The median of those falls was 0.4 eV (17% of the gap), and the largest 1.9 eV. Counting unstable charges too, 27 of 424 states fell by over 0.1 eV. This record's values include no such further random structures.", "To scale any error here, 0.1 eV is 5.4% of this crystal's gap in HSE06. The tests and other runs of ours that the methods' notes cite mostly used earlier builds of the programs."], "on r²SCAN": ["Aligned by the mean electrostatic potential, HSE06's valence-band top lies 0.20 eV below r²SCAN's, and its conduction-band bottom 0.19 eV above r²SCAN's, whose gap is 1.45 eV with the supercell's settings. Unless it is said below, a deep level stays put while those edges move, so its depth changes by that edge's shift.", "With r²SCAN, VASP also relaxed the states that are stable or nearly so in a larger supercell, of 96 atoms whose images lie 13.9 Å apart, and corrected them likewise. That changed their energies by +0.02 eV at +1, −0.18 eV at 0 and +0.09 eV at −1. In that cell they and the perfect crystal were last relaxed with four k-points in place of one, which by itself changed their energies by up to 0.03 eV, except that a state with a trapped or a widely spread carrier kept one, and takes that change from a state without it. The results include those changes, while the structures are the first cell's. Any other charge takes the change of the nearest one that was repeated. Counting from the valence-band top, the first cell alone gave (+1/0) shallow, about 0.017 eV from the conduction-band bottom by a hydrogen-like model.", "The level (+1/0) is shallow: no deeper state of its electron was found by a search that began in PBEsol, and a hydrogen-like model with a calculated band mass of 0.17 free-electron masses binds it by roughly 0.017 eV. No negative state was found to be stable in the gap (though the crossing (+1/−1) lies only 0.06 eV inside the conduction band).", "At a charge of +1, it has 2 Al at 2.41 Å and 2 Ga at 2.53 Å, where As had 2 Al at 2.45 Å and 2 Ga at 2.46 Å.", "At a charge of −1 it or the atoms near it can rearrange, but the best such structure that was found misses being stable by 0.14 eV where it comes nearest: it has 2 Al at 2.30 to 2.39 Å and 2 Ga at 2.38 to 2.72 Å, where As had 2 Al at 2.45 Å and 2 Ga at 2.46 Å, and lies 0.4 Å off the site, and one Ga atom has moved 1.3 Å off its site.", "These energies put the crystal 4 meV per atom above its competing phases of other formulas, which is within the functional's error, so it is taken as level with them, which narrows the chemical potentials' range or fixes them.", "With the Fermi level less than 0.33 eV above the valence-band top its energy is below zero, so it would form until it had pushed the Fermi level back.", "The chemical potentials rest on energies at 0 K in r²SCAN, by our DFT code, of the elements, the host and any competing phases, each relaxed within its symmetry and searched for lower magnetic states in small cells. Those phases were picked from lists of known and predicted crystals by earlier calculations and learned potentials' estimates, so one may have been missed. Unmeasured cells that seem to be only the host with a little of the guest weren't counted."], "on HSE06": ["Our DFT code then relaxed the perfect cell and three of the defect's structures in HSE06, on the same lattice. The perfect cell's atoms hardly moved. The valence-band top and the gap of 1.85 eV are HSE06's by our DFT code for the crystal's own cell, whose atoms were relaxed likewise, but on a k-mesh and with its symmetry kept. That hardly changed the gap.", "A carrier is widely spread in the hybrid. Such an electron's level is less sure.", "At each structure's end our DFT code searched for a lower electronic state, with the net spin free. The atoms were held in that search, so it can miss a state that is lower only once they have moved. For the states that count it found none more than 0.03 eV lower.", "With r²SCAN, VASP also relaxed the states that are stable or nearly so in a larger supercell, of 96 atoms whose images lie 13.9 Å apart, and corrected them likewise. That changed their energies by +0.02 eV at +1, −0.18 eV at 0 and +0.09 eV at −1. In that cell they and the perfect crystal were last relaxed with four k-points in place of one, which by itself changed their energies by up to 0.03 eV, except that a state with a trapped or a widely spread carrier kept one, and takes that change from a state without it. HSE06 wasn't run in that cell, and its energies at those charges are given the same changes. Any other charge takes the change of the nearest one that was repeated.", "As the Fermi level rises through the gap, the defect's charge goes from +1 to 0. (+1/0) lies 1.80 eV above the valence-band top and 0.05 eV below the conduction-band bottom. No negative state was found to be stable in the gap (though the crossing (0/−1) lies only 0.25 eV inside the conduction band).", "Counting from the valence-band top, the study from r²SCAN's energies, in the same gap, has (+1/0) shallow, about 0.017 eV from the conduction-band bottom by a hydrogen-like model.", "At a charge of +1, it has 2 Al at 2.41 Å and 2 Ga at 2.53 Å, where As had 2 Al at 2.45 Å and 2 Ga at 2.46 Å. At a charge of 0, with one unpaired electron and 36% of the atoms' spin on two Ga, one S and one As, it has 2 Al at 2.40 Å and 2 Ga at 2.50 to 2.53 Å, where As had 2 Al at 2.45 Å and 2 Ga at 2.46 Å.", "At a charge of −1 it can rearrange, but the best such structure that was found misses being stable by 0.25 eV where it comes nearest: it has 2 Al at 2.30 to 2.39 Å and 2 Ga at 2.37 to 2.74 Å, where As had 2 Al at 2.45 Å and 2 Ga at 2.46 Å, and lies 0.4 Å off the site, and one Ga atom has moved 1.3 Å off its site.", "The defect's own relaxation in HSE06 gained 0.00 eV at +1, 0.00 eV at 0 and 0.02 eV at −1. At a charge of 0 a carrier has a wide orbital, which in so small a cell gains up to 0.12 eV too much by exchange with itself, so it may be bound that much less."], "on DD-RSH-CAM": ["Our DFT code then relaxed the perfect cell and three of the defect's structures in DD-RSH-CAM, on the same lattice. The perfect cell's atoms moved by up to 0.01 Å, which gained 0.01 eV, and the defect's structures were given the same moves beforehand. The valence-band top and the gap of 2.01 eV are DD-RSH-CAM's by our DFT code for the crystal's own cell, whose atoms were relaxed likewise, but on a k-mesh and with its symmetry kept. That narrowed the gap by 0.01 eV. DD-RSH-CAM's share of exact exchange falls from 100% at short range to 10% at long range, which is the inverse of the crystal's electronic permittivity, and is half way between at 0.4 Å.", "A carrier is widely spread in the hybrid. Such an electron's level is less sure.", "At each structure's end our DFT code searched for a lower electronic state, with the net spin free. The atoms were held in that search, so it can miss a state that is lower only once they have moved. For the states that count it found none more than 0.03 eV lower.", "With r²SCAN, VASP also relaxed the states that are stable or nearly so in a larger supercell, of 96 atoms whose images lie 13.9 Å apart, and corrected them likewise. That changed their energies by +0.02 eV at +1, −0.18 eV at 0 and +0.09 eV at −1. In that cell they and the perfect crystal were last relaxed with four k-points in place of one, which by itself changed their energies by up to 0.03 eV, except that a state with a trapped or a widely spread carrier kept one, and takes that change from a state without it. DD-RSH-CAM wasn't run in that cell, and its energies at those charges are given the same changes. Any other charge takes the change of the nearest one that was repeated.", "As the Fermi level rises through the gap, the defect's charge goes from +1 to 0. (+1/0) lies 1.83 eV above the valence-band top and 0.19 eV below the conduction-band bottom. No negative state was found to be stable in the gap (though the crossing (0/−1) lies only 0.19 eV inside the conduction band).", "Counting from the valence-band top, the study from r²SCAN's energies, in HSE06's gap of 1.8 eV, has (+1/0) shallow, about 0.017 eV from the conduction-band bottom by a hydrogen-like model.", "At a charge of +1, it has 2 Al at 2.40 Å and 2 Ga at 2.54 Å, where As had 2 Al at 2.45 Å and 2 Ga at 2.46 Å. At a charge of 0, with one unpaired electron and 37% of the atoms' spin on two Ga, one S and two As, it has 2 Al at 2.39 Å and 2 Ga at 2.50 to 2.53 Å, where As had 2 Al at 2.45 Å and 2 Ga at 2.46 Å.", "At a charge of −1 it can rearrange, but the best such structure that was found misses being stable by 0.19 eV where it comes nearest: it has 2 Al at 2.30 to 2.39 Å and 2 Ga at 2.37 to 2.72 Å, where As had 2 Al at 2.45 Å and 2 Ga at 2.46 Å, and lies 0.4 Å off the site, and one Ga atom has moved 1.3 Å off its site.", "The defect's own relaxation in DD-RSH-CAM gained 0.00 eV at +1, 0.00 eV at 0 and 0.03 eV at −1. At a charge of 0 a carrier has a wide orbital, which in so small a cell gains up to 0.19 eV too much by exchange with itself, so it may be bound that much less.", "The following capture's numbers are only for information, and aren't settled, since a carrier has a wide orbital, which so small a cell confines. At a charge of 0 the defect can capture a hole from the valence-band top, which frees 1.83 eV. The atoms then move, by 1.2 amu^½ Å in mass-weighted distance, and give 0.09 eV to phonons, so the emission peaks at 1.74 eV. Of that relaxation, 0.03 eV is the correction for the cell's size, mostly for the ions' polarisation beyond it. The motion and its forces are only those within the cell. They relax too little within the cell for the phonons' energy to be told from noise, but by a classical estimate the band is 0.16 eV wide at half its height at 300 K. As it came, that energy is 28 meV, for a Huang–Rhys factor of 3.0, which is only for information. The two states' parabolas cross 8.9 eV up, which is the classical barrier to capture without light. Any error in DD-RSH-CAM's gap passes into these energies."]}, "run_times": ["HSE06 single point, with a search for lower states, in our DFT code (48 atoms): 100 s on 8 vCPUs (AMD EPYC).", "HSE06 relaxation, with a search for lower states, in our DFT code, 4 runs (48 atoms): 65 to 450 s each on 8 vCPUs (AMD EPYC).", "HSE06 band edges of the host in our DFT code (4 atoms): 5 s on 16 vCPUs (AMD EPYC).", "HSE06 relaxation of the host's own cell in our DFT code (4 atoms): 9 s on 8 vCPUs (AMD EPYC).", "HSE06 band edges of the host in our DFT code (4 atoms): 15 s on 8 vCPUs (Intel Xeon).", "DD-RSH-CAM single point, with a search for lower states, in our DFT code, 2 runs (48 atoms): 77 to 183 s each on 8 vCPUs (AMD EPYC).", "DD-RSH-CAM relaxation, with a search for lower states, in our DFT code, 4 runs (48 atoms): 120 to 811 s each on 8 vCPUs (AMD EPYC, Intel Xeon).", "DD-RSH-CAM band edges of the host in our DFT code (4 atoms): 6 s on 16 vCPUs (AMD EPYC).", "DD-RSH-CAM relaxation of the host's own cell in our DFT code (4 atoms): 11 s on 8 vCPUs (AMD EPYC).", "DD-RSH-CAM band edges of the host in our DFT code (4 atoms): 22 s on 8 vCPUs (Intel Xeon).", "HSE06 single point of a reference in our DFT code, 2 runs (2 to 32 atoms): 28 to 44 s each on 8 vCPUs (AMD EPYC).", "r²SCAN single point, with a search for lower states, in our DFT code, 2 runs (48 atoms): 27 to 43 s each on 8 vCPUs (AMD EPYC).", "r²SCAN single point of a reference in our DFT code, 2 runs (2 to 32 atoms): 5 to 6 s each on 8 vCPUs (AMD EPYC)."]}